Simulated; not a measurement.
{"formula": "Fe5Ge", "space_group": "P-3m1", "property": "phonon-limited electrical resistivity", "method": {"name": "Harmonic phonons and their coupling to each spin's electrons by linear response in PBEsol, without spin–orbit coupling, and then the Boltzmann equation with the spins held in the ground state's order, whose result our own script scales to the converged plasma energies", "program": "dft", "known_error": "It leaves out magnons and disorder of the spins, and in our tests it gave 0.24 to 0.79 times the measured resistivities of seven magnets that are ordered at 300 K, and Fe's current a polarisation of 21%, against 77% measured in a film (arXiv:2412.20531). Those tests had a wider smearing, of Methfessel and Paxton's kind, than this run, whose Gaussian of 0.05 eV we haven't tested against measurements."}, "notes": ["The mesh of phonons stands for a supercell 12 Å wide.", "The resistivity that is given without an axis is the inverse of the conductivity's mean over directions, any mean free path is a mean too, and each plasma energy a root mean square.", "Magnons and disorder of the spins are left out. They add to the resistivity and mix the two spins' currents, the more so the nearer the ordering temperature is, which isn't calculated here.", "A magnet's phonons are interpolated plainly, with no correction from the mesh for the Fermi surface, which can put λ a fifth or more off.", "These numbers are for spins that are held in order, which can itself make directions differ. If the real crystal orders only below 300 K, or not at all, then at 300 K its current isn't polarised, and any disordered moments may scatter more than the phonons do.", "It's in PBEsol since we don't run r²SCAN's linear response on magnets.", "The remaining notes are on the crystal's structure and ground state.", "r²SCAN puts the magnetic metals Cr, Fe and Co too low in energy beside many of their compounds, so one that has been made can seem unstable, most of all where that element is among its competing phases.", "r²SCAN can give a metal moments that are too large, or that the real one lacks, and can choose the wrong order."], "caution": "Some of these results are doubtful; see the notes after them.", "structure": {"cell": {"a": 4.07, "c": 5.004}, "sites": [["Fe", "1a", 0, 0, 0], ["Fe", "2d", "1/3", "2/3", 0.1737], ["Fe", "2d", "1/3", "2/3", 0.682], ["Ge", "1b", 0, 0, 0.5]], "relaxed_in": "r²SCAN", "starting_structure": "a calculated one from the Open Quantum Materials Database"}, "values": {"resistivity_300K_microohm_cm": 26, "resistivity_by_axis_300K_microohm_cm": {"a": 27, "c": 23}, "current_weighted_mean_free_path_300K_nm": 8.5, "currents_spin_polarisation_towards_the_majority_percent": 46, "largest_size_of_that_polarisation_along_any_direction_percent": 63, "carriers_by_spin": {"majority": {"plasma_energy_eV": 2.5, "states_at_fermi_level_per_eV_per_atom": 0.35, "electron_phonon_coupling_lambda": 0.2, "transport_electron_phonon_coupling": 0.21}, "minority": {"plasma_energy_eV": 2.2, "states_at_fermi_level_per_eV_per_atom": 0.54, "electron_phonon_coupling_lambda": 0.44, "transport_electron_phonon_coupling": 0.43}}}, "ground_state": {"method": "r²SCAN", "program": "dft", "energy_above_hull_meV_per_atom": 7, "magnetic_order": "ferromagnetic"}, "notes_on_the_results": {"notes": ["The values aren't for the structure given, but for the one to which it relaxes again in PBEsol, where its volume is 7.1% smaller. The moments within its atoms' spheres are 25% below the ground state's, and its net moment is 9.87 μB per formula unit, against the ground state's 12.87.", "The current is shared between the spins by Ziman's formula, as if only phonons scattered, and no collision flipped a spin. Its polarisation is then +46% in the mean over directions, and runs from +37% to +63% with the direction.", "Any mean free path isn't scaled to the converged plasma energies, and its convergence wasn't checked. With an eighth of the points on the mesh for the Fermi surface, the resistivity differs by up to 1%. For any spin that carries much of the current, the full mesh's density of states is within 3% of the converged one. The phonons' own mesh wasn't refined. At q = (0.5, 0, 0) and q = (0.5, 0, 0.5) in the reciprocal axes of the cell that is given, where a distortion would double the primitive cell, the phonons are merely interpolated, so an instability there could be missed."]}, "run_times": {"this_property": ["PBEsol single point, 2 runs (6 atoms, spin-polarised): 6 s (144 k-points) and 16 s (1,470 k-points) on 4 vCPUs (AMD EPYC).", "PBEsol relaxation (6 atoms, 486 k-points, spin-polarised, 6 steps): 18 s on 4 vCPUs (AMD EPYC).", "PBEsol DFPT electron–phonon coupling with its ground state and Boltzmann resistivity (6 atoms, 2,250 k-points, 18-point q-mesh, 9,216-point fine k- and q-mesh, spin-polarised): 45 min on 60 vCPUs (Intel Xeon).", "Together these used 45 vCPU-hours."]}}